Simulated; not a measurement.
{"formula": "La3Rh2Sn4", "space_group": "C2/m", "property": "optical response and colour of a metal", "method": {"name": "r²SCAN", "program": "dft", "known_error": "In our tests on 21 metals, its reflectance near 633 nm missed the measured one by 4 percentage points in the median, but by 19 to 28 in copper, TiN and AuAl₂, and in an earlier test by 38 in VN."}, "notes": ["The spectrum is that of independent particles, without local fields or spin–orbit coupling. The free electrons' damping isn't calculated, but taken as 0.1 eV. The transitions between bands are smeared by 0.1 eV, and their lifetimes, which would smooth peaks and dips, are left out.", "A reflectance is a flat surface's at normal incidence, and the colour is that of its mirror reflection in daylight. They and ε are means over polarisations. The film is free-standing and has that mean ε, and the sunlight is AM1.5G. The sphere is far smaller than the wavelength, and a value for a range is a mean over photon energy.", "r²SCAN misplaces the f levels of La, so the transitions from or to them are unreliable.", "The lowest plasmon is taken as the first energy at which ε₁ rises through zero with an ε₂ under 2, or under 5 if that zero is sharp. The strongest peak of energy loss can lie far higher. Over 8 eV ε₁ often grazes zero, so the plasmon can be many eV wide, and another zero could have counted. Its energy hasn't been tested against measurement."], "structure": {"cell": {"a": 11.863, "b": 4.639, "c": 8.948, "beta": 106.4}, "sites": [["La", "2a", 0, 0, 0], ["La", "4i", 0.3731, 0, 0.3139], ["Rh", "4i", 0.3003, 0, 0.6197], ["Sn", "4i", 0.0958, 0, 0.3935], ["Sn", "4i", 0.2925, 0, 0.9194]], "relaxed_in": "r²SCAN", "starting_structure": "a calculated one from the Alexandria database"}, "values": {"unscreened_plasma_energy_of_free_electrons_eV": 2.52, "least_unscreened_plasma_energy_over_polarisations_eV": 1.79, "polarisation_of_plasmon_and_onset": "in the direction in which the crystal conducts best", "lowest_plasmon_eV": 13.03, "interband_onset_eV": null, "reflectance_percent": {"450 nm": 44, "550 nm": 47, "633 nm": 47, "650 nm": 47}, "permittivity_at_633_nm": {"ε1": 3.2, "ε2": 16}, "interband_ε2": {"0.5 eV": 44, "0.75 eV": 34, "1 eV": 26, "1.25 eV": 23, "1.5 eV": 21, "2 eV": 16, "3 eV": 12, "5 eV": 8.4}, "colour_CIELAB": {"L*": 74, "a*": -1, "b*": 2, "C*": 3}, "sunlight_absorbed_by_an_opaque_piece_percent": 49, "daylight_through_a_10_nm_film_percent": 29, "width_of_hyperbolic_range_eV": 0.0, "absorption_of_a_small_sphere_in_water_um2_per_um3": {"400 to 700 nm": 16, "700 to 1350 nm": 5.9}, "mean_interband_ε2_from_800_to_2500_nm": 28}, "ground_state": {"method": "r²SCAN", "program": "dft", "energy_above_hull_meV_per_atom": 30, "magnetic_order": "none"}, "notes_on_the_results": {"notes": ["The free electrons' plasma energy is 2.52 eV (2.9 at 22° from a, 2.7 along b and 1.8 at 38° from c). The plasmon is given for light polarised in the direction in which the crystal conducts best. That polarisation's ε₁ first rises through zero at 0.96 eV, but with an ε₂ of 25 that is too damped to count as a plasmon. The lowest zero that is sharp, or has little loss, is the plasmon at 13.03 eV.", "For light polarised in the direction in which the crystal conducts best, the ε₂ of the transitions between bands is already over 1 at 0.3 eV, the lowest energy that is looked at, so no onset is given. A clear window, in which it stays under 1 just above the plasmon, is looked for only where the plasmon lies under 5 eV.", "At 633 nm, by axis, ε is 0.18 + 19i at 15° from c, 4.0 + 16i along b and 5.3 + 13i at 31° from a. Depending on the polarisation, the reflectance runs from 41 to 53%, a contrast of 11 points by the unrounded values.", "The absorption of a small sphere of it in water has no strong, clear peak between 0.5 and 5 eV, but rises to 60 μm² per μm³ by 5 eV. The sphere's plasmon needs ε₁ near −3.5 and a small ε₂.", "From 0.3 eV, the lowest energy that is looked at, to 1.04 eV, ε₁ is negative for one polarisation and positive for another, and that is the widest of several such stretches. But to count as hyperbolic it has to be larger in size than ε₂ in both, and no such range is 0.05 eV wide. Within that stretch it comes nearest at 0.46 eV, where ε is −28 + 67i at 36° from c and 14 + 42i at 53° from a."]}, "run_times": {"this_property": ["r²SCAN single point with independent-particle optics (9 atoms, 240 k-points, 120-point k-mesh for the optics, 175 bands, k·p interpolation between the k-points): 2.1 min on 4 vCPUs (AMD EPYC)."]}}